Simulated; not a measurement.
{"formula": "La6Ge2SiTe3", "space_group": "C2/m", "property": "plasma frequency and Fermi velocity", "method": {"name": "r²SCAN+rVV10", "program": "The DFT code and BoltzTraP2 26.3.1", "known_error": "In our tests on 28 metals, its plasma frequencies missed the measured ones by 13% in the median and were mostly too high, most of all in the magnets Fe and FeSn, at 1.7 and 2.6 times the measured."}, "notes": ["BoltzTraP2 interpolated the bands from 8861 irreducible k-points. The sums over the Fermi surface are at 300 K, without spin–orbit coupling. The plasma frequency is Drude's, unscreened. All electrons are taken to have one mean free path λ, which isn't calculated. Correlations that make electrons heavier are left out."], "caution": "Some of these results are doubtful; see the notes after them.", "structure": {"cell": {"a": 19.771, "b": 4.481, "c": 9.097, "beta": 104.41}, "sites": [["La", "4i", 0.1606, 0, 0.0975], ["La", "4i", 0.1724, 0, 0.5688], ["La", "4i", 0.4944, 0, 0.765], ["Ge", "4i", 0.3334, 0, 0.6668], ["Si", "2a", 0, 0, 0], ["Te", "2c", 0, 0, 0.5], ["Te", "4i", 0.3332, 0, 0.1667]], "relaxed_in": "r²SCAN+rVV10", "starting_structure": "a calculated one from the Alexandria database"}, "values": {"plasma_frequency_eV": 0.93, "rms_fermi_velocity_1e5_m_per_s": 3.61, "resistivity_times_mean_free_path_1e-16_ohm_m2": 221, "lowest_plasma_frequency_eV": 0.79, "highest_plasma_frequency_eV": 1.0, "resistivity_times_mean_free_path_along_best_axis_1e-16_ohm_m2": 197, "resistivity_times_mean_free_path_along_worst_axis_1e-16_ohm_m2": 292}, "ground_state": {"method": "r²SCAN+rVV10", "program": "dft", "energy_above_hull_meV_per_atom": 15, "magnetic_order": "none"}, "notes_on_the_results": {"notes": ["The plasma frequency is 1.00 eV at 21° from [101], 0.98 along b and 0.79 at 20° from [10−1], with a root mean square of 0.93. On their own k-mesh, these sums have 0.083 states per eV and atom at the Fermi level.", "The resistivity times λ is 292 × 10⁻¹⁶ Ω m² at 20° from [10−1] and 197 across that direction, with a harmonic mean of 221.", "In this method it has few carriers, whose number rests on a slight overlap of the bands, so these figures are only rough.", "The remaining notes are on the crystal's structure and ground state.", "The ground state's bands, in r²SCAN+rVV10, touch or overlap only slightly, and that functional can close a real gap."]}, "run_times": {"this_property": ["r²SCAN+rVV10 single point with band energies, 16 runs (12 atoms, 135 k-points): from 21 s (bands at 60 k-points) to 3.5 min (bands at 1,772 k-points) on 16 vCPUs (AMD EPYC), summing to 21 min.", "BoltzTraP2, band interpolation and Boltzmann transport, 5 runs (12 atoms, 9 bands): from 3 s (60 irreducible k-points) to 55 s (3,033 irreducible k-points) on 4 vCPUs (AMD EPYC), summing to 70 s.", "BoltzTraP2, band interpolation and Boltzmann transport (12 atoms, 9 bands, 8,861 irreducible k-points): 3.7 min on 32 vCPUs (AMD EPYC).", "Together these used 7.7 vCPU-hours."]}}